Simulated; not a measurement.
{"formula": "Ag3BrCl2", "space_group": "Cc", "property": "orbital make-up of the electronic states", "method": {"name": "r²SCAN+rVV10, with Löwdin's projections of the states", "program": "our DFT code", "known_error": "In our tests on 61 crystals, our DFT code and VASP agreed within 0.05 eV on a centre and 1 point on a share nine times in ten, but another choice of orbitals often changes a share by 10 to 60% of itself, and typically moves a centre by 0.1 eV, or by 0.3 for an early metal's d and 0.7 for a metal's p."}, "notes": ["Our DFT code projects the states on free atoms' orbitals, made orthogonal by Löwdin's method, and our own script averages over energy, so counts and shares are approximate.", "A shell's centre is the mean energy of the middle 80% of its filled states, over all its element's atoms, and its marks are the means around their 10% and 90% points. Its count includes its share of the bonds, so a formally empty shell has one too.", "Energies are from the valence-band top, and states are counted down to −12 eV, or −17 for Br 4p and Cl 3p. A shell may have gaps between its marks, so its centre is a mean and needn't be a level. Weight in a distant band can pull a mark far out, and the centre too.", "The shares of the highest filled and the lowest empty state are means over any states that are degenerate with them. Those within 0.3 eV can differ, since a flatter band nearby can outweigh that state.", "These states are calculated without spin–orbit coupling, which would split Br 4p.", "The remaining notes are on the crystal's structure and ground state.", "r²SCAN+rVV10 puts Cu's and Ag's filled d levels too high, so such a compound's gap is typically 1 to 2 eV too narrow, and can close."], "caution": "Some of these results are doubtful; see the notes after them.", "values": {"filled_shells": {"Ag 4d": {"electrons_per_atom": 9.9, "centre_eV": -2.36, "lower_mark_eV": -4.0, "upper_mark_eV": -0.9}, "Br 4p": {"electrons_per_atom": 5.5, "centre_eV": -2.69, "lower_mark_eV": -4.5, "upper_mark_eV": -0.3}, "Cl 3p": {"electrons_per_atom": 5.6, "centre_eV": -3.0, "lower_mark_eV": -4.6, "upper_mark_eV": -0.5}}, "shares_within_0.3_eV_of_the_valence_band_top_percent": {"Ag 4d": 45, "Cl 3p": 28, "Br 4p": 25, "the rest": 1}, "shares_within_0.3_eV_of_the_conduction_band_bottom_percent": {"Cl 3p": 6, "Br 4p": 4, "Ag 4d": 4, "the rest": 86}, "shares_of_the_highest_filled_state_percent": {"Ag 4d": 48, "Cl 3p": 26, "Br 4p": 25, "the rest": 1}, "shares_of_the_lowest_empty_state_percent": {"Ag 4d": 4, "Cl 3p": 3, "Br 4p": 3, "the rest": 90}}, "structure": {"cell": {"a": 8.186, "b": 11.283, "c": 6.879, "beta": 120.07}, "sites": [["Ag", "4a", 0, 0.1162, 0], ["Ag", "4a", 0.1355, 0.249, 0.7309], ["Ag", "4a", 0.0187, 0.3769, 0.0118], ["Br", "4a", 0.3513, 0.0787, 0.0404], ["Cl", "4a", 0.1882, 0.2499, 0.3873], ["Cl", "4a", 0.3525, 0.4207, 0.0384]], "relaxed_in": "r²SCAN+rVV10", "starting_structure": "a calculated one from the Alexandria database"}, "ground_state": {"method": "r²SCAN+rVV10", "program": "our DFT code", "energy_above_hull_meV_per_atom": 29, "magnetic_order": "none"}, "notes_on_the_results": {"notes": ["The rest of the states lies in shells that aren't named, such as most elements' outer s, or in no orbital, as between the atoms. At the conduction-band bottom it is so large that the named shells are a poor description. Most metals' empty p shells aren't projected on, so their neighbours' counts and shares take in part of that weight.", "The remaining notes are on the crystal's structure and ground state.", "The crystal's relaxation moved far from the starting structure.", "Another structure of this formula, one from Alexandria in space group C2/c, lies 27 meV per atom below the crystal."]}, "run_times": {"this_property": ["Our DFT code, r²SCAN+rVV10 single point with density of states (12 atoms, 5×5×5 k-mesh, 10×10×10 k-mesh for the density of states): 2.4 min on 16 vCPUs (Intel Xeon)."]}}